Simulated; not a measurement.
{"formula": "KCl", "space_group": "Fm-3m", "property": "sound speeds, the Debye temperature, and rough estimates of the thermal conductivity", "method": {"name": "Christoffel's equation for sound, starting from the crystal as relaxed in PBE+D3", "program": "dft", "run_in": "PBE+D3", "by_quantity": ["Debye temperature, longitudinal speed of sound, transverse speed of sound: PBE+D3, from the elastic constants"], "in_general": "The elastic constants, from strained cells in the ground state's own method, give the speeds and the Debye temperature. Cahill's model gives the conductivity of a glass, and Slack's formula a rough one for the crystal, with no scattering calculated and the anharmonicity guessed from Poisson's ratio. In our test on 51 measured crystals, with r²SCAN's elastic constants, Slack's was typically off by a factor of 2.6, either way. The ground state's own program gives the stresses. Our own scripts fit the elastic constants to them, and apply the published formulas."}, "values": {"longitudinal_sound_speed_of_a_polycrystal_in_km/s": 4.01, "shear_sound_speed_of_a_polycrystal_in_km/s": 2.24, "Debye_mean_of_the_sound_speeds_in_km/s": 2.39, "highest_sound_speed_in_any_direction_in_km/s": 4.78, "lowest_sound_speed_in_any_direction_in_km/s": 1.73, "acoustic_impedance_of_a_polycrystal_in_MRayl": 8.1, "Debye_temperature_from_the_elastic_constants_in_K": 228, "least_lattice_thermal_conductivity_at_300_K_by_Cahill's_model_in_W/(m_K)": 0.46, "lattice_thermal_conductivity_at_300_K_by_Slack's_formula_in_W/(m_K)": 3.5}, "structure": {"cell": {"a": 6.264}, "sites": [["K", "4a", 0, 0, 0], ["Cl", "4b", 0.5, 0.5, 0.5]], "relaxed_in": "PBE+D3", "starting_structure": "a measured one from the Crystallography Open Database"}, "notes_on_the_results": {"notes": ["Sound, from the elastic constants by the DFT code's PBE+D3: in a polycrystal 4.01 km/s lengthwise and 2.24 in shear, from a bulk modulus of 18.9 GPa, a shear modulus of 10.1 GPa and a density of 2.01 g/cm³. Its acoustic impedance is 8.1 MRayl.", "The three waves' speeds in km/s are 4.78, 1.73 and 1.73 along a. Over all directions they range from 1.73 to 4.78.", "Debye temperature: 228 K, from a mean speed of 2.39 km/s, which is over the single crystal's directions and weights the slowest waves most.", "Cahill's model gives 0.46 W/(m K) at 300 K for the conductivity that its lattice would have as a glass, which is roughly the least that it could have.", "Slack's formula gives 3.5 W/(m K) at 300 K, for 2 atoms in the primitive cell and a Grüneisen parameter of 1.62, which is only guessed from Poisson's ratio, 0.27. No scattering of phonons was calculated."]}, "run_times": {"this_calculation": ["PBE+D3 relaxation in a fixed cell for the elastic constants, 2 runs (2 atoms, 7×7×7 k-mesh, 1 step): 3 s each on 4 vCPUs (Intel Xeon)."]}}